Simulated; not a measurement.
{"formula": "Cs3ScF6", "space_group": "P2_1/c", "property": "electric field gradients and quadrupole couplings", "method": {"name": "r²SCAN", "program": "dft", "known_error": "In our tests on 74 crystals, 83 quadrupole couplings of various elements lay typically 10% from the measured ones, and within 25% four times in five, though small ones can be far off."}, "notes": ["The gradients are for atoms at rest. Vzz is the tensor's principal value of largest size. A coupling is the size of eQVzz/h, for the isotope's tabulated quadrupole moment Q (Stone, IAEA, INDC(NDS)-0833, 2021). A site's number counts its element's sites in the structure's order.", "The remaining notes are on the crystal's structure and ground state.", "The gap of a halide in r²SCAN is typically 25 to 35% too narrow, by our tests."], "values": {"sites": {"Cs1": {"Vzz_1e21_V_per_m2": 3.07, "asymmetry": 0.47, "isotope": "133Cs", "quadrupole_coupling_size_MHz": 0.254, "highest_NQR_line_MHz": 0.053}, "Cs2": {"Vzz_1e21_V_per_m2": -3.69, "asymmetry": 0.55, "isotope": "133Cs", "quadrupole_coupling_size_MHz": 0.306, "highest_NQR_line_MHz": 0.064}, "Sc": {"Vzz_1e21_V_per_m2": 0.33, "asymmetry": 0.48, "Vzz_axis": "at 66° to its shortest bond (to F)", "isotope": "45Sc", "quadrupole_coupling_size_MHz": 1.74, "highest_NQR_line_MHz": 0.364}, "F1": {"Vzz_1e21_V_per_m2": 1.65, "asymmetry": 0.23}, "F2": {"Vzz_1e21_V_per_m2": 1.89, "asymmetry": 0.34}, "F3": {"Vzz_1e21_V_per_m2": 1.89, "asymmetry": 0.22}}}, "structure": {"cell": {"a": 6.819, "b": 6.786, "c": 11.867, "beta": 126.41}, "sites": [["Cs", "2a", 0, 0, 0], ["Cs", "4e", 0.2437, 0.0271, 0.7524], ["Sc", "2d", 0.5, 0, 0.5], ["F", "4e", 0.2327, 0.1848, 0.4601], ["F", "4e", 0.2742, 0.7675, 0.449], ["F", "4e", 0.3781, 0.0263, 0.298]], "relaxed_in": "r²SCAN", "starting_structure": "a guess, made by putting other elements into a known structure and scaling its cell"}, "ground_state": {"method": "r²SCAN", "program": "dft", "energy_above_hull_meV_per_atom": 0, "magnetic_order": "none"}, "run_times": {"this_property": ["r²SCAN single point with electric field gradients (20 atoms, 96 k-points): 7 s on 16 vCPUs (AMD EPYC)."]}}